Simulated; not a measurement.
{"formula": "Ba3Pd2Au4", "space_group": "C2/m", "property": "electric field gradients and quadrupole couplings", "method": {"name": "r²SCAN", "program": "our DFT code", "known_error": "These runs use's own PAW data, which differ from the ground state's."}, "notes": ["The gradients are for atoms at rest. Vzz is the tensor's principal value of largest size. A coupling is the size of eQVzz/h, for the isotope's tabulated quadrupole moment Q (Stone, IAEA, INDC(NDS)-0833, 2021). A site's number counts its element's sites in the structure's order.", "Spin–orbit coupling is left out, which can move the gradients at and beside Au. In our tests it moved some heavy elements' by next to nothing, and Bi's in Bi₂Se₃ by over half."], "caution": "Some of these results are doubtful; see the notes after them.", "values": {"sites": {"Ba1": {"Vzz_1e21_V_per_m2": -3.27, "asymmetry": 0.41, "isotope": "137Ba", "quadrupole_coupling_size_MHz": 18.7, "highest_NQR_line_MHz": 9.58}, "Ba2": {"Vzz_1e21_V_per_m2": -3.62, "asymmetry": 0.19, "isotope": "137Ba", "quadrupole_coupling_size_MHz": 20.7, "highest_NQR_line_MHz": 10.4}, "Pd": {"Vzz_1e21_V_per_m2": 8.64, "asymmetry": 0.04, "isotope": "105Pd", "quadrupole_coupling_size_MHz": 138, "highest_NQR_line_MHz": 41.3}, "Au1": {"Vzz_1e21_V_per_m2": 27.9, "asymmetry": 0.32, "Vzz_axis": "at 90° to its shortest bond (to Pd)", "isotope": "197Au", "quadrupole_coupling_size_MHz": 369, "highest_NQR_line_MHz": 187}, "Au2": {"Vzz_1e21_V_per_m2": 26.8, "asymmetry": 0.16, "Vzz_axis": "at 89° to its shortest bond (to Pd)", "isotope": "197Au", "quadrupole_coupling_size_MHz": 355, "highest_NQR_line_MHz": 178}}}, "structure": {"cell": {"a": 11.849, "b": 4.737, "c": 9.228, "beta": 106.08}, "sites": [["Ba", "2a", 0, 0, 0], ["Ba", "4i", 0.3311, 0, 0.3373], ["Pd", "4i", 0.3923, 0, 0.7222], ["Au", "4i", 0.055, 0, 0.3837], ["Au", "4i", 0.28, 0, 0.94]], "relaxed_in": "r²SCAN", "starting_structure": "a calculated one from the Alexandria database"}, "ground_state": {"method": "r²SCAN", "program": "our DFT code", "energy_above_hull_meV_per_atom": 24, "magnetic_order": "none"}, "notes_on_the_results": {"notes": ["By Löwdin's projections in our DFT code, Au1's d orbitals hold 9.73 electrons, and dxy + dx²−y² − (dxz + dyz)/2 − dz² is −0.01, with z along the axis of Vzz; Au2's d orbitals hold 9.74 electrons, and dxy + dx²−y² − (dxz + dyz)/2 − dz² is −0.02, with z along the axis of Vzz. These counts move charge from anions to cations, so they compare only between sites with like neighbours, and to about 0.03 electron. A positive imbalance makes Vzz more positive, but uneven p orbitals, which aren't counted, often outweigh it.", "The gradient at Pd is what is left of large parts that cancel. In our repeats of gradients over 0.3 × 10²¹ V/m² that passed our other checks, our DFT code's and VASP's sizes differed by over a quarter at 3 of 36 sites of Pd.", "The gradient at Au1 and Au2 is less sure than the known error says. Those of linear gold(I) were 11 to 38% too small, and those of square-planar gold(III) up to 1.9 mm/s off, most of all where the measured one is near zero.", "At Ba1, Ba2 and Pd, a coarser mesh of k-points may change the gradient by up to a quarter, or by 0.04 × 10²¹ V/m² where it is small."]}, "run_times": {"this_property": ["Our DFT code, r²SCAN single point with electric field gradients (9 atoms, 1,680 k-points): 66 s on 16 vCPUs (Intel Xeon).", "Our DFT code, r²SCAN single point with electric field gradients on a coarser k-mesh as a check (9 atoms, 768 k-points): 73 s on 4 vCPUs (Intel Xeon).", "Our DFT code, r²SCAN single point (9 atoms, 450 k-points): 22 s on 16 vCPUs (AMD EPYC).", "Together these used 28 vCPU-minutes."]}}